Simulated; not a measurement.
{"formula": "La2Cu2AsO2S", "space_group": "P4mm", "property": "optical response and colour of a metal", "method": {"name": "r²SCAN", "program": "dft", "known_error": "In our tests on 21 metals, its reflectance near 633 nm missed the measured one by 4 percentage points in the median, but by 19 to 28 in copper, TiN and AuAl₂, and in an earlier test by 38 in VN."}, "notes": ["The spectrum is that of independent particles, without local fields or spin–orbit coupling. The free electrons' damping isn't calculated, but taken as 0.1 eV. The transitions between bands are smeared by 0.1 eV, and their lifetimes, which would smooth peaks and dips, are left out.", "A reflectance is a flat surface's at normal incidence, and the colour is that of its mirror reflection in daylight. They and ε are means over polarisations. The film is free-standing and has that mean ε, and the sunlight is AM1.5G. The sphere is far smaller than the wavelength, and a value for a range is a mean over photon energy. The dip is the lowest clear local minimum from 390 to 750 nm, and its place is only rough.", "r²SCAN puts the filled d bands of Cu too high, so any transitions from them begin too low, in a true metal by some tenths of an eV. r²SCAN misplaces the f levels of La, so the transitions from or to them are unreliable.", "The lowest plasmon is taken as the first energy at which ε₁ rises through zero with an ε₂ under 2, or under 5 if that zero is sharp. The strongest peak of energy loss can lie far higher."], "structure": {"cell": {"a": 3.985, "c": 8.876}, "sites": [["La", "1a", 0, 0, 0], ["La", "1b", 0.5, 0.5, 0.2848], ["Cu", "2c", 0.5, 0, 0.6516], ["As", "1a", 0, 0, 0.4945], ["O", "2c", 0.5, 0, 0.142], ["S", "1b", 0.5, 0.5, 0.813]], "relaxed_in": "r²SCAN", "starting_structure": "a calculated one from the Open Quantum Materials Database"}, "values": {"unscreened_plasma_energy_of_free_electrons_eV": 2.52, "least_unscreened_plasma_energy_over_polarisations_eV": 0.31, "polarisation_of_plasmon_and_onset": "across c", "lowest_plasmon_eV": 1.22, "interband_onset_eV": null, "width_of_clear_window_above_plasmon_eV": 0.0, "reflectance_percent": {"450 nm": 22, "550 nm": 22, "633 nm": 17, "650 nm": 16}, "permittivity_at_633_nm": {"ε1": 6.0, "ε2": 0.85}, "dip_in_reflectance": {"wavelength_nm": 730, "reflectance_percent": 12}, "interband_ε2": {"0.5 eV": 12, "0.75 eV": 6.8, "1 eV": 1.5, "1.25 eV": 0.95, "1.5 eV": 2.2, "2 eV": 0.83, "3 eV": 2.0, "5 eV": 4.1}, "colour_CIELAB": {"L*": 53, "a*": -5, "b*": -3, "C*": 6}, "sunlight_absorbed_by_an_opaque_piece_percent": 71, "daylight_through_a_10_nm_film_percent": 77, "width_of_hyperbolic_range_eV": 0.88, "absorption_of_a_small_sphere_in_water_um2_per_um3": {"400 to 700 nm": 3.9, "700 to 1350 nm": 13}, "mean_interband_ε2_from_800_to_2500_nm": 3.9}, "ground_state": {"method": "r²SCAN", "program": "dft", "energy_above_hull_meV_per_atom": 77, "magnetic_order": "none"}, "notes_on_the_results": {"notes": ["The free electrons' plasma energy is 2.52 eV (3.1 across c and 0.3 along c). The plasmon is given for light polarised across c, where the crystal conducts best. With the transitions between bands, the lowest plasmon lies at 1.22 eV, where that polarisation's ε₁ rises through zero and ε₂, with the free electrons' part, is 1.5. By axis, the lowest plasmons are: 1.22 eV across c and none under 8 eV (a zero at 8.00 eV is too damped) along c.", "Up to 8 eV, the mean ε₂ of the transitions between bands has local peaks of 2.6 at 1.4 eV, 2.5 at 2.6 eV, 12 at 3.8 eV and 9.1 at 6.9 eV. For light polarised across c, the ε₂ of the transitions between bands is already over 1 at 0.3 eV, the lowest energy that is looked at, so no onset is given. But it falls under 1 higher up. Counting only energies below 5 eV, it stays there longest from 1.71 eV, and that stretch ends at 2.05 eV. It is over 1 at the plasmon, so no clear window, in which it would stay under 1, opens there.", "At 633 nm, by axis, ε is 4.7 + 0.94i across c and 8.6 + 0.68i along c. Depending on the polarisation, it reflects 14% across c and 24% along c, a contrast of 10 points.", "Between 0.5 and 5 eV, a small sphere of it in water absorbs with its most prominent peak at 1.12 eV, where its cross-section for each volume is 53 μm² per μm³ and ε is −3.3 + 1.5i for the polarisation that absorbs most. The sphere's plasmon needs ε₁ near −3.5 and a small ε₂.", "From 0.3 eV, the lowest energy that is looked at, to 1.18 eV the crystal is hyperbolic: ε₁ is negative for one polarisation and positive for another, and in both larger in size than ε₂. The loss matters least at 1.04 eV, where ε is −6.0 + 2.3i across c and 7.0 + 0.19i along c. Its upper end is set by the negative ε₁, and just beyond it ε is −0.99 + 1.3i across c."]}, "run_times": {"this_property": ["r²SCAN single point with independent-particle optics (8 atoms, 432 k-points, 113 bands, k·p interpolation between the k-points): 64 s on 4 vCPUs (AMD EPYC)."]}}